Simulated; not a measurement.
{"formula": "KLiAgPS4", "space_group": "I-4", "property": "electric field gradients and quadrupole couplings", "method": {"name": "r²SCAN", "program": "dft", "known_error": "In our tests on 74 crystals, 83 quadrupole couplings of various elements lay typically 10% from the measured ones, and within 25% four times in five, though small ones can be far off."}, "notes": ["The gradients are for atoms at rest. Vzz is the tensor's principal value of largest size. A coupling is the size of eQVzz/h, for the isotope's tabulated quadrupole moment Q (Stone, IAEA, INDC(NDS)-0833, 2021).", "The remaining notes are on the crystal's structure and ground state.", "r²SCAN puts Cu's and Ag's filled d levels too high, so such a compound's gap is typically 0.6 to 1.1 eV too narrow, and can close."], "values": {"sites": {"K": {"Vzz_1e21_V_per_m2": 0.3, "asymmetry": 0.0, "isotope": "39K", "quadrupole_coupling_size_MHz": 0.436, "highest_NQR_line_MHz": 0.218}, "Li": {"Vzz_1e21_V_per_m2": 0.118, "asymmetry": 0.0, "Vzz_axis": "along c", "isotope": "7Li", "quadrupole_coupling_size_MHz": 0.114, "highest_NQR_line_MHz": 0.057}, "Ag": {"Vzz_1e21_V_per_m2": 9.07, "asymmetry": 0.0}, "P": {"Vzz_1e21_V_per_m2": 0.27, "asymmetry": 0.0}, "S": {"Vzz_1e21_V_per_m2": 18.9, "asymmetry": 0.31, "isotope": "33S", "quadrupole_coupling_size_MHz": 31.8, "highest_NQR_line_MHz": 16.2}}}, "structure": {"cell": {"a": 6.55, "c": 8.207}, "sites": [["K", "2a", 0, 0, 0], ["Li", "2c", 0, 0.5, 0.25], ["Ag", "2d", 0, 0.5, 0.75], ["P", "2b", 0, 0, 0.5], ["S", "8g", 0.176, 0.1887, 0.3579]], "relaxed_in": "r²SCAN", "starting_structure": "a calculated one from the Open Quantum Materials Database"}, "ground_state": {"method": "r²SCAN", "program": "dft", "energy_above_hull_meV_per_atom": 0, "magnetic_order": "none"}, "run_times": {"this_property": ["r²SCAN single point with electric field gradients (8 atoms, 6×6×6 k-mesh): 16 s on 4 vCPUs (Intel Xeon)."]}}